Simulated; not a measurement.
{"formula": "AuGaO2", "space_group": "P6_3/mmc", "property": "Mössbauer parameters", "of": {"nucleus": "197Au"}, "method": {"name": "r²SCAN", "program": "dft", "known_error": "Those of linear gold(I) were 11 to 38% too small, and those of square-planar gold(III) up to 1.9 mm/s off, most of all where the measured one is near zero."}, "notes": ["Spin–orbit coupling is left out, which can move the gradients at and beside Au. In our tests it moved some heavy elements' by next to nothing, and Bi's in Bi₂Se₃ by over half."], "caution": "The crystal's structure or ground state is in some doubt; see the notes after the results.", "structure": {"cell": {"a": 3.003, "c": 12.32}, "sites": [["Au", "2c", "1/3", "2/3", 0.25], ["Ga", "2a", 0, 0, 0], ["O", "4f", "1/3", "2/3", 0.0802]], "relaxed_in": "r²SCAN", "starting_structure": "a calculated one from the Materials Project"}, "values": {"sites": {"Au": {"isomer_shift_mm_per_s": null, "quadrupole_splitting_mm_per_s": -1.82, "Vzz_1e21_V_per_m2": -17.1, "asymmetry": 0, "Vzz_axis": "along c (towards a neighbouring O)"}}}, "ground_state": {"method": "r²SCAN", "program": "dft", "energy_above_hull_meV_per_atom": 3, "magnetic_order": "none"}, "notes_on_the_results": {"notes": ["The parameters are for atoms at rest. Velocities are for the γ ray of 77.3 keV. The splitting has the sign of eQVzz, for the ground level's tabulated quadrupole moment Q of +547 mb (Stone, IAEA, INDC(NDS)-0833, 2021).", "At Au the isomer shift comes out as −0.88 mm/s.", "By Löwdin's projections in the DFT code, Au's d orbitals hold 9.60 electrons, and dxy + dx²−y² − (dxz + dyz)/2 − dz² is +0.30, with z along the axis of Vzz. These counts move charge from anions to cations, so they compare only between sites with like neighbours, and to about 0.03 electron. A positive imbalance makes Vzz more positive, but uneven p orbitals, which aren't counted, often outweigh it.", "The isomer shift is against a source in Pt, from the density at the nucleus by a straight line that is fitted to the measured shifts of 12 sites. It misses those by nearly a fifth of their range, so the shift isn't given as a value.", "The remaining notes are on the crystal's structure and ground state.", "In r²SCAN, a gap as narrow as this crystal's is often half the real one, or less."]}, "run_times": {"this_property": ["r²SCAN single point with electric field gradients (8 atoms, 432 k-points): 9 s on 4 vCPUs (Intel Xeon).", "r²SCAN single point (8 atoms, 432 k-points): 6 s on 4 vCPUs (AMD EPYC).", "Together these used 60 vCPU-seconds."]}}